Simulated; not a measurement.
{"reaction": "AlI3 + HF → AlFI2 + HI", "what": "Exchange of I in aluminium triiodide with HF, in the gas", "about": "Each species is calculated as one uncharged molecule in vacuum, in its lowest form found, whatever its form in a real solid, liquid or vapour. Molecules are chosen to fill series, and some have never been made.", "series": ["Exchange of I in MI3 with HF, in the gas", "Exchange of X in AlX3 with HF, in the gas", "Exchange of I in AlI3 with a co-reactant, in the gas"], "method": {"program": "The DFT code, in Gaussian basis sets, with all electrons and scalar relativity (X2C).", "structures": "Shapes, conformers and spins were searched with the learned potential OrbMol-v2. The lowest few of each spin were then relaxed in PBE0-D3(BJ), which also gave the harmonic vibrations. That used x2c-TZVPPall on C and H, and the energies' basis on other atoms.", "energies": "Single points on those structures, each with a search for lower electronic states, in x2c-TZVPPall (quadruple zeta from K on) with added diffuse functions, and with no counterpoise correction. Open shells are unrestricted, and so is a singlet where that lowers it. Each species has the spin that is lowest in ωB97M-V, which is the main method. ωB97M(2) is a double hybrid.", "CCSD(T)": "On restricted Hartree–Fock orbitals, in x2c-TZVPPall, plus MP2's change on going to x2c-QZVPPall with added diffuse functions. Hf to Hg instead have cc-pwCVTZ-PP and cc-pwCVQZ-PP, with core potentials. The valence is correlated, with any shells just under it, and the rest is frozen. It isn't extrapolated to a complete basis.", "thermal_terms": "An ideal gas at 1 bar, of rigid rotors with PBE0-D3(BJ)'s unscaled harmonic vibrations. The entropy of modes under about 100 cm⁻¹ is damped by Grimme's formula. Only one conformer counts, so entropies and free energies of floppy molecules are rough. All the methods share these terms, and the spin–orbit shift.", "charges_and_bond_orders": "Intrinsic charges and spin populations come from the DFT code's own form of intrinsic atomic orbitals, and bond orders are Wiberg–Mayer indices in similar orbitals.", "spin_orbit_coupling": "Its shift is that of self-consistent two-component PBE0, in a triple-zeta basis with spin–orbit core potentials on heavy atoms. A light degenerate radical has its first-order lowering instead, and a free F, Cl or Br atom has its hydride's shift plus that lowering (an atom's from the DFT code's built-in PBE atom)."}, "check_against_measurements": "On 30 measured exchange enthalpies (nearly all the mean, per ligand, of replacing all of a centre's halides, methyls or hydrides with HF or water), ωB97M-V is off by a mean of 5 kJ/mol (11%), and passes the marks that were set beforehand. Its changes between like molecules are 19% off, and 58 of the 58 clear ones have the right sign. The other methods' mean errors are PBE0-D3(BJ) 15% on 32, r²SCAN-D4 10% on 32, ωB97M(2) 9.7%, CCSD(T) 7.6%. Cases that the two ωB97M functionals were probably fitted to don't count for those.", "check_of_the_search": "Of 139 random reactions that were searched again, with 2.5 times the effort and other random starts, 0 of 263 species and 2 of 32 saddles came out over 4 kJ/mol lower. The largest fall in a barrier was 41 kJ/mol (13%). The reaction enthalpies moved by a mean of 0.1 kJ/mol (0.04%). That leaves out 1 whose repeat hadn't ended.", "products_less_reactants": {"enthalpy_at_298_K_kJ_per_mol": {"ωB97M-V": -33.8, "PBE0-D3(BJ)": -19.8, "r²SCAN-D4": -34.9, "ωB97M(2)": -29.1, "CCSD(T)": -32.6}, "agreement": "The 5 values agree on its sign. They span 15 kJ/mol, or 45% of ωB97M-V's.", "its_parts_kJ_per_mol": {"ωB97M-V electronic energy": -25.9, "spin–orbit shift": 0.4, "PBE0-D3(BJ) zero-point energy": -6.7, "heating to 298 K": -1.7}, "PBE0-D3(BJ)_entropy_at_298_K_J_per_mol_K": 15, "ωB97M-V_Gibbs_energy_at_1_bar_kJ_per_mol": {"298 K": -38, "500 K": -42, "700 K": -46}, "D3(BJ)_dispersion's_part_of_PBE0's_value_kJ_per_mol": 6.2}, "barrier": {"path": "One step, in the reactant's spin, in which one molecule of the co-reactant binds to the centre, and passes a hydrogen to the leaving ligand's donor atom. No other mechanism was searched, and one may be faster. Any complex of the two reactants isn't calculated here. Where a Lewis acid meets a base such as NH3 or H2O, the barrier from their complex can be higher by 100 kJ/mol or more.", "search": "It's the lowest found in 16 tries with the learned potential OrbMol-v2, refined in PBE0-D3(BJ). It was followed downhill to both sides in PBE0-D3(BJ) too.", "check_against_measurements": "This kind of step is unchecked, as the check had no such case. A check on 9 measured activation energies (of β-hydride elimination from alkyls of B, Al and Ga, and of the decay of SiH4, Si2H6 and GeH4) missed its marks, as only 5 gave a saddle in PBE0. With ωB97M-V added for such saddles, 9 of the same cases give one, and ωB97M-V is off by a mean of 10 kJ/mol (6.3%), and most on Si2H6, whose saddle lies under its products. Its changes between like molecules are 83% off, and too few are clear for a verdict.", "notes": ["The saddle lies below the separate reactants, which first bind to each other."], "from_the_separate_reactants_to_the_saddle_without_tunnelling": {"enthalpy_at_298_K_kJ_per_mol": {"ωB97M-V": -29.4, "PBE0-D3(BJ)": -31.4, "r²SCAN-D4": -45.3, "ωB97M(2)": -22.8, "CCSD(T)": -23.9}, "agreement": "The 5 values agree on its sign. They span 23 kJ/mol, or 77% of ωB97M-V's.", "its_parts_kJ_per_mol": {"ωB97M-V electronic energy": -18.8, "spin–orbit shift": 1.0, "PBE0-D3(BJ) zero-point energy": -6.9, "heating to 298 K": -4.8}, "PBE0-D3(BJ)_entropy_at_298_K_J_per_mol_K": -134, "ωB97M-V_Gibbs_energy_at_1_bar_kJ_per_mol": {"298 K": 11, "500 K": 38, "700 K": 66}, "D3(BJ)_dispersion's_part_of_PBE0's_value_kJ_per_mol": -5.9}, "saddle_in_PBE0-D3(BJ)": {"imaginary_wavenumber_cm⁻¹": 657, "breaking": [{"bond": "F–H", "length_Å": 1.31, "order": 0.25}, {"bond": "Al–I", "length_Å": 2.74, "order": 0.54}], "forming": [{"bond": "I–H", "length_Å": 1.8, "order": 0.64}, {"bond": "Al–F", "length_Å": 1.764, "order": 0.41}], "moving_hydrogen's_intrinsic_charge_e": 0.26, "centre's_intrinsic_charge_e": 0.7, "atoms_Å": "Al 0.000 0.000 0.000; I 0.331 -1.765 -1.676; I -0.872 2.213 -0.610; I -1.263 -0.978 2.226; F 1.295 0.072 1.195; H 0.440 -0.418 2.058"}}, "rates": {"method": "Transition-state theory for this one path, with no tunnelling or recrossing, for a free precursor molecule in 100 Pa of the co-reactant. It's capped where the step or its reverse would outrun the collisions of hard spheres 5 Å across. Where the two bind by over about 90 kJ/mol, most of the precursor can be held as their complex, and reacts more slowly than this. It's the forward rate alone, in the high-pressure limit, so a small molecule at a reactor's pressure can be far slower, and a surface far faster. The rates aren't checked against measurements, and an error of 10 kJ/mol changes one 8-fold at 300 °C. The methods share their entropies, whose error can be tenfold too, and isn't in the spread.", "200 °C": {"log10_of_the_rate_per_s": {"ωB97M-V": 6.2, "PBE0-D3(BJ)": 6.4, "r²SCAN-D4": 6.9, "ωB97M(2)": 5.4, "CCSD(T)": 5.6}, "spread_across_methods_in_powers_of_ten": 1.5, "at the cap that the reactants' meeting sets": ["r²SCAN-D4"], "in_ωB97M-V": {"set_by": "the saddle", "ΔH_kJ_per_mol": -30, "log10_of_the_prefactor_of_exp(−ΔH/RT)_per_s": 2.9}}, "300 °C": {"log10_of_the_rate_per_s": {"ωB97M-V": 5.6, "PBE0-D3(BJ)": 5.8, "r²SCAN-D4": 6.9, "ωB97M(2)": 5.0, "CCSD(T)": 5.1}, "spread_across_methods_in_powers_of_ten": 1.9, "at the cap that the reactants' meeting sets": ["r²SCAN-D4"], "in_ωB97M-V": {"set_by": "the saddle", "ΔH_kJ_per_mol": -29, "log10_of_the_prefactor_of_exp(−ΔH/RT)_per_s": 3.0}}, "400 °C": {"log10_of_the_rate_per_s": {"ωB97M-V": 5.3, "PBE0-D3(BJ)": 5.5, "r²SCAN-D4": 6.5, "ωB97M(2)": 4.8, "CCSD(T)": 4.9}, "spread_across_methods_in_powers_of_ten": 1.8, "in_ωB97M-V": {"set_by": "the saddle", "ΔH_kJ_per_mol": -29, "log10_of_the_prefactor_of_exp(−ΔH/RT)_per_s": 3.0}}}, "species": [{"species": "AlI3", "name": "aluminium triiodide", "formula": "AlI3", "spin": "singlet", "starts_relaxed": {"by the learned potential": 16, "by DFT, until clearly higher": 3}, "in_PBE0-D3(BJ)": {"bonds_to_the_centre": [{"ligand": "I", "count": 3, "distances_Å": {"Al–I": 2.451}, "bond_order": 1.1, "relaxed_force_constant_N_per_m": 178, "ligand's_intrinsic_charge_e": -0.16}], "angles_degrees": {"I–Al–I": [120]}, "centre's_charge_e": {"intrinsic": 0.47, "Bader": 2.15}, "dipole_moment_D": 0.0, "highest_filled_level_eV": -7.75, "orbital_gap_eV": 5.8, "zero_point_energy_kJ_per_mol": 7.8, "entropy_at_298_K_J_per_mol_K": 366, "strongest_harmonic_infrared_bands_[cm⁻¹,km/mol]": [[143, 5], [433, 258]], "atoms_Å": "Al 0.000 0.000 0.000; I 0.652 -1.503 -1.823; I -0.032 2.424 -0.360; I -0.620 -0.922 2.185"}}, {"species": "HF", "name": "hydrogen fluoride", "formula": "HF", "smiles": "F", "spin": "singlet"}, {"species": "AlFI2", "name": "fluorodiiodoaluminium", "formula": "AlFI2", "spin": "singlet", "starts_relaxed": {"by the learned potential": 16, "by DFT, until clearly higher": 3}, "in_PBE0-D3(BJ)": {"bonds_to_the_centre": [{"ligand": "F", "count": 1, "distances_Å": {"Al–F": 1.638}, "bond_order": 0.64, "relaxed_force_constant_N_per_m": 476, "ligand's_intrinsic_charge_e": -0.6}, {"ligand": "I", "count": 2, "distances_Å": {"Al–I": 2.44}, "bond_order": 1.13, "relaxed_force_constant_N_per_m": 186, "ligand's_intrinsic_charge_e": -0.17}], "angles_degrees": {"F–Al–I": [119], "I–Al–I": [123]}, "centre's_charge_e": {"intrinsic": 0.93, "Bader": 2.31}, "dipole_moment_D": 1.01, "highest_filled_level_eV": -8.04, "orbital_gap_eV": 6.23, "zero_point_energy_kJ_per_mol": 11.9, "entropy_at_298_K_J_per_mol_K": 349, "strongest_harmonic_infrared_bands_[cm⁻¹,km/mol]": [[158, 15], [189, 23], [247, 3], [456, 204], [859, 127]], "atoms_Å": "Al 0.000 0.000 0.000; F 0.434 -1.002 -1.221; I -0.015 2.406 -0.409; I -0.604 -0.978 2.153"}}, {"species": "HI", "name": "hydrogen iodide", "formula": "HI", "smiles": "I", "spin": "singlet"}], "run_times": ["search over shapes, conformers and spins, with the learned potential OrbMol-v2, 4 runs (2 to 4 atoms): 10 to 23 s each on 4 vCPUs (AMD EPYC).", "PBE0-D3(BJ) relaxations and vibrations, in the DFT code, 4 runs (2 to 4 atoms): 4 to 299 s each on 4 vCPUs (AMD EPYC).", "single points in four functionals, with PBE0's charges and bond orders, in the DFT code, 5 runs (2 to 6 atoms): 8 to 153 s each on 4 vCPUs (AMD EPYC).", "PBE0 single points without and with spin–orbit coupling, in the DFT code, 5 runs (2 to 6 atoms): 3 to 13 s each on 4 vCPUs (AMD EPYC).", "CCSD(T) in a triple-zeta basis, and MP2 in a quadruple-zeta one, in the DFT code, 2 runs (4 to 6 atoms): 15 to 49 s each on 16 vCPUs (AMD EPYC).", "CCSD(T) in a triple-zeta basis, and MP2 in a quadruple-zeta one, in the DFT code, 2 runs (2 atoms): 3 s each on 4 vCPUs (AMD EPYC).", "CCSD(T) in a triple-zeta basis, and MP2 in a quadruple-zeta one, in the DFT code (4 atoms): 21 s on 8 vCPUs (AMD EPYC).", "search for the saddle point, with the learned potential OrbMol-v2 (6 atoms): 79 s on 4 vCPUs (AMD EPYC).", "PBE0-D3(BJ) saddle search and vibrations, in the DFT code (6 atoms): 661 s on 4 vCPUs (AMD EPYC)."]}